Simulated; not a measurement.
{"formula": "BaAgAuSnSe4", "space_group": "C2", "property": "band gap", "method": {"name": "HSE06, without phonons or spin–orbit coupling, but for the values that name the coupling", "program": "dft", "known_error": "In our tests on 80 compounds of Cu or Ag, HSE06 missed the measured gap by 0.35 eV on average, and was usually too narrow."}, "notes": ["The change that spin–orbit coupling makes to the gap is from HSE06 made self-consistent with it.", "Coordinates of k are in the reciprocal axes of the conventional cell."], "structure": {"cell": {"a": 10.157, "b": 8.412, "c": 7.007, "beta": 130.7}, "sites": [["Ag", "2a", 0, 0, 0], ["Ba", "2b", 0, 0.3293, 0.5], ["Au", "2a", 0, 0.6582, 0], ["Sn", "2b", 0, 0.8307, 0.5], ["Se", "4c", 0.189, 0.6562, 0.896], ["Se", "4c", 0.1906, 0.0087, 0.4785]], "relaxed_in": "r²SCAN+rVV10", "starting_structure": "a calculated one from the Open Quantum Materials Database"}, "values": {"band_gap_eV": 0.97, "gap_type": "indirect", "valence_top_at": "zone-boundary point k = (0, 1, 0)", "conduction_bottom_at": "Γ", "least_direct_gap_eV": 1.04, "least_direct_gap_at": "zone-boundary point k = (0, 1, 0)", "band_gap_with_spin_orbit_eV": 0.95, "least_direct_gap_with_spin_orbit_eV": 1.03}, "ground_state": {"method": "r²SCAN+rVV10", "program": "dft", "energy_above_hull_meV_per_atom": 13, "band_gap_eV": 0.5, "band_gap_with_spin_orbit_eV": 0.48, "magnetic_order": "none"}, "run_times": {"this_property": ["HSE06 single point with band energies (8 atoms, 4×4×4 k-mesh, bands at 2 k-points): 46 s on 16 vCPUs (AMD EPYC).", "HSE06 single point (8 atoms, 4×4×4 k-mesh): 70 s on 16 vCPUs (AMD EPYC).", "HSE06 single point (8 atoms, 16 k-points): 11 s on 16 vCPUs (AMD EPYC).", "HSE06+SOC single point (8 atoms, 16 k-points): 50 s on 16 vCPUs (AMD EPYC).", "Together these used 47 vCPU-minutes."]}}